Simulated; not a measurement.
{"formula": "NaFeTiS3", "space_group": "P2_1/m", "property": "magnetic ground state among collinear orders", "method": {"name": "r²SCAN", "program": "dft", "known_error": "On insulators without a U in our tests, it told rightly whether a magnet has a net moment or is an antiferromagnet in 124 of 135, missed measured ordered moments by 0.4 μB on average, and gave an order to 9 of 22 that really have none. Its competing phases and elements may have used any of our builds. Put on one zero, their energies agreed within 0.13 meV per atom in nine of ten, but about one magnetic run in fifty ended in another state."}, "notes": ["The moments are spins alone, and a site's is that within a sphere whose radius is about 0.4 of its atom's shortest bond.", "A label such as S1 counts that element's sites, in the structure's order.", "r²SCAN's large moments can open a gap in a chalcogenide or pnictide of Fe, Co or Ni that is really a metal, as FeSe is, though a real gap may also be over twice as wide.", "r²SCAN puts the magnetic metals Cr, Fe and Co too low in energy beside many of their compounds, so this crystal's energy above the hull may be too high."], "caution": "Some of these results are doubtful; see the notes after them.", "values": {"magnetic_order": "antiferromagnetic", "kind_of_order_is_decided_in_this_method": true, "net_moment_μB_per_formula_unit": 0.0, "site_moments_μB": {"Fe": [2.8, -2.8], "Ti": [0.5, -0.5], "S1": [0.05, -0.05], "S3": [0.04, -0.04]}, "list_of_orders": [{"order": "the ground state's order (spins opposed in all of the Fe–Fe pairs at 2.72 Å, all at 7.39 Å and none at 7.67 Å)", "energy_meV_per_magnetic_atom": -82}, {"order": "spins opposed in all of the Fe–Fe pairs at 2.72 Å, all at 7.39 Å and all at 7.67 Å", "energy_meV_per_magnetic_atom": -81}, {"order": "spins opposed in all of the Fe–Fe pairs at 2.72 Å, none at 7.39 Å and none at 7.67 Å", "energy_meV_per_magnetic_atom": -80}, {"order": "spins opposed in half of the Fe–Fe pairs at 2.72 Å, half at 7.39 Å and half at 7.67 Å (0.1 μB on Ti)", "energy_meV_per_magnetic_atom": -54}, {"order": "parallel spins on Fe with Ti opposed", "energy_meV_per_magnetic_atom": 0}]}, "structure": {"cell": {"a": 7.625, "b": 3.559, "c": 8.915, "beta": 109.84}, "sites": [["Na", "2e", 0.224, 0.25, 0.2344], ["Fe", "2e", 0.0922, 0.25, 0.6148], ["Ti", "2e", 0.6891, 0.25, 0.159], ["S", "2e", 0.1008, 0.25, 0.8681], ["S", "2e", 0.5449, 0.25, 0.8585], ["S", "2e", 0.7731, 0.25, 0.4667]], "relaxed_in": "r²SCAN", "starting_structure": "a calculated one from the Alexandria database"}, "ground_state": {"method": "r²SCAN", "program": "dft", "energy_above_hull_meV_per_atom": 10}, "notes_on_the_results": {"notes": ["By their coarse meshes of k-points, the list's energies can be several meV off.", "Spins are opposed in all of the Fe–Fe pairs at 2.72 Å and in all of the Fe–Ti pairs at 2.78 Å.", "This is the lowest state found from 19 collinear starts. The list's distances and energies, per Fe or Ti atom, are from rougher runs with fewer k-points, on one structure close to the final one. With the two compared states relaxed and with the full k-points, this state lies 19.7 meV per Fe or Ti atom below the state whose large Fe spins are parallel. The list leaves out further states, from +2.6 up."]}}